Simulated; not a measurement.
{"formula": "Tl2YInCl6", "space_group": "R3", "property": "effective masses", "method": {"name": "r²SCAN+rVV10 without spin–orbit coupling or phonons, as the bare bands' conductivity masses, averaged over each edge's carriers at 300 K", "program": "The DFT code and BoltzTraP2 26.3.1"}, "notes": ["A carrier's mass is the harmonic mean over directions.", "The distance to the next band is the least at one k-point, among the states within 0.1 eV of the edge.", "Spin–orbit coupling on its heavy atoms can change the masses markedly.", "Coordinates of k are in the reciprocal axes of the conventional cell.", "The remaining notes are on the crystal's structure and ground state.", "The gap of a halide in r²SCAN+rVV10 is typically 25 to 35% too narrow, by our tests.", "With spin–orbit coupling a gap in r²SCAN+rVV10 is usually too narrow, so it needn't be nearer the real one than the gap without."], "caution": "Some of these results are doubtful; see the notes after them.", "values": {"electron_mass_mₑ": 1.4, "electron_masses_by_direction_mₑ": {"in the ab plane": 4.2, "along c": 0.59}, "electron_density_of_states_mass_mₑ": 3.8, "effective_density_of_conduction_states_at_300_K_per_cm3": 1.9e+20, "conduction_bottom_at": "zone-boundary point k = (0, 0, 1.5)", "distance_to_the_next_conduction_band_eV": 0.73, "hole_mass_mₑ": 3.5, "hole_masses_by_direction_mₑ": {"in the ab plane": 2.9, "along c": 5.4}, "hole_density_of_states_mass_mₑ": 5.5, "effective_density_of_valence_states_at_300_K_per_cm3": 3.2e+20, "valence_top_at": "Γ", "distance_to_the_next_valence_band_eV": 1.1}, "structure": {"cell": {"a": 7.97, "c": 16.574}, "sites": [["Tl", "3a", 0, 0, 0], ["Tl", "3a", 0, 0, 0.4802], ["Y", "3a", 0, 0, 0.7275], ["In", "3a", 0, 0, 0.2471], ["Cl", "9b", 0.0259, 0.4158, 0.4753], ["Cl", "9b", 0.0817, 0.6801, 0.2946]], "relaxed_in": "r²SCAN+rVV10", "starting_structure": "a calculated one from the Alexandria database"}, "ground_state": {"method": "r²SCAN+rVV10", "program": "dft", "energy_above_hull_meV_per_atom": 60, "magnetic_order": "none"}, "notes_on_the_results": {"notes": ["The remaining notes are on the crystal's structure and ground state.", "The crystal's relaxation moved far from the starting structure."], "on_the_method": {"known_error": "We have no test on bands as narrow as its holes', whose masses depend strongly on the functional, and whose real carriers often hop as small polarons."}}, "run_times": {"this_property": ["r²SCAN+rVV10 single point with band energies, 2 runs (10 atoms, 50 k-points): 9 s (bands at 1 k-point) and 18 s (bands at 30 k-points) on 4 vCPUs (Intel Xeon).", "r²SCAN+rVV10 single point with band energies, 4 runs (10 atoms, 50 k-points): from 20 s (bands at 320 k-points) to 31 s (bands at 259 k-points) on 16 vCPUs, summing to 99 s.", "BoltzTraP2, band interpolation and Boltzmann transport (10 atoms, 2 bands, 481 irreducible k-points): 5 s on 4 vCPUs (AMD EPYC).", "Together these used 29 vCPU-minutes."]}}